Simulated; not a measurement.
{"formula": "NH4VBr3", "space_group": "P6_3", "property": "altermagnetism and spin splitting", "method": {"name": "r²SCAN+U+rVV10 (U = 1 eV on V)", "program": "dft", "known_error": "Its classing of a given order agreed with a second analysis for all 137 antiferromagnets in our tests, so it is as sure as the calculated order and structure."}, "notes": ["These values belong to the calculated collinear order, which may well not be the real one, and another order would have others.", "The remaining notes are on the crystal's structure and ground state.", "In our tests on five chlorides and bromides, the gap in r²SCAN with a U was up to 1.5 eV too narrow.", "r²SCAN+U+rVV10 can choose the wrong magnetic order, or give one to a crystal that really has none."], "structure": {"cell": {"a": 7.387, "c": 6.303}, "sites": [["N", "2b", "1/3", "2/3", 0], ["H", "2b", "1/3", "2/3", 0.1625], ["H", "6c", 0.2004, 0.5343, 0.949], ["V", "2a", 0, 0, 0.205], ["Br", "6c", 0.1254, 0.7974, 0.4545]], "relaxed_in": "r²SCAN+U+rVV10 (U = 1 eV on V)", "starting_structure": "a calculated one from the Open Quantum Materials Database"}, "values": {"is_altermagnet": false, "largest_spin_moment_within_a_sphere_μB": 2.54, "best_other_order_less_best_altermagnet_meV_per_magnetic_atom": -0.6}, "ground_state": {"method": "r²SCAN+U+rVV10", "program": "dft", "energy_above_hull_meV_per_atom": 3, "magnetic_order": "antiferromagnetic"}, "notes_on_the_results": {"notes": ["In the calculated order, spins are opposed in all of the V–V pairs at 3.15 Å. The real crystal's pattern can be another.", "It isn't an altermagnet, since a translation takes one spin's atoms to the other's, which makes the two spins' bands the same at every k-point. Of the orders that were searched, the best altermagnet lies 0.6 meV per V higher. That compares the best order of each sort on the structure and k-points of the search's rougher runs, and so leaves out what each gains by relaxing. The two oppose about the same shares of the near pairs of spins, so a list of orders by those shares may show them as one."]}}